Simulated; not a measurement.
{"formula": "NaCuNpCl6", "space_group": "P-31c", "property": "relaxed structure and formation energy", "method": {"name": "r²SCAN+U+rVV10 (U = 3 eV on Cu)", "program": "dft", "known_error": "On oxides, oxysalts and halides of mono- and divalent Cu in our tests, each left out of the fit of its elements' energies, it missed measured formation enthalpies by 0.02 eV per atom on average."}, "notes": ["A learned potential took the relaxation's first steps, and DFT finished it. No distortion of lower symmetry was looked for, except any that an order of spins or orbitals brings, so the crystal may be unstable against one.", "The values with spin–orbit coupling rest on a further run, with no atom moved and the spins started along c. All the others leave it out. With Pa to Cm we haven't tested the coupling's effect on the formation energy against measurement, and it can differ much between functionals and between programs.", "The hull is built from a list of measured and predicted phases of these elements, in the same method. Most of those were relaxed by a learned potential and then loosely by DFT, which in a few left the potential's cell as it was.", "The energies of the metals with a U, and of O₂, F₂ and Cl₂, each have a shift that is fitted to measured formation enthalpies.", "The formation energy is relative to bcc Na, Cu's fitted energy, α-Np and Cl₂'s fitted energy.", "Our list of phases has no other structure of this formula, so none was compared.", "A partly filled 5f shell has several states in r²SCAN, and a calculation can end in one that is up to 0.1 eV per atom above the lowest, with another gap and another ranking of the magnetic orders.", "The moments on neptunium are the spins alone, without the orbital moment, which opposes the spin and is usually as large or larger. The real moments on neptunium, and their order, may be quite different, or they may vanish.", "Neptunium has no stable isotope, so this crystal is radioactive.", "r²SCAN+U+rVV10 can choose the wrong magnetic order, or give one to a crystal that really has none."], "caution": "Some of these results are doubtful; see the notes after them.", "structure": {"cell": {"a": 6.452, "c": 12.373}, "sites": [["Na", "2b", 0, 0, 0], ["Cu", "2c", "1/3", "2/3", 0.25], ["Np", "2d", "2/3", "1/3", 0.25], ["Cl", "12i", 0.0091, 0.3531, 0.1295]], "relaxed_in": "r²SCAN+U+rVV10 (U = 3 eV on Cu)", "before_relaxation": {"source": "a calculated one from the Alexandria database", "space_group": "P-31c", "cell": {"a": 6.55, "c": 12.856}, "sites": [["Na", "2b", 0, 0, 0], ["Cu", "2c", "1/3", "2/3", 0.25], ["Np", "2d", "2/3", "1/3", 0.25], ["Cl", "12i", 0.0105, 0.3574, 0.1339]]}}, "values": {"formation_energy_eV_per_atom": -1.793, "energy_above_hull_meV_per_atom": 16, "band_gap_eV": 1.1, "gap_is_direct": true, "least_direct_gap_eV": 1.1, "density_g_per_cm3": 3.99, "volume_Å3_per_atom": 24.78, "magnetic_order": "ferromagnetic", "kind_of_order_is_decided_in_this_method": false, "net_moment_μB_per_formula_unit": 3.0, "formation_energy_with_spin_orbit_eV_per_atom": -1.789, "band_gap_with_spin_orbit_eV": 1.05, "dimensions_of_bonding": 3, "is_polar": false, "nearest_neighbours_Å": {"Cu–Cl": 2.54, "Np–Cl": 2.61, "Na–Cl": 2.76}, "neighbours": {"Na": "6 Cl at 2.76 Å [NaCl₆ octahedron]", "Cu": "6 Cl at 2.54 Å [CuCl₆ octahedron]", "Np": "6 Cl at 2.61 Å [NpCl₆ octahedron, angles 86 to 93°]", "Cl": "1 Cu at 2.54 Å, 1 Np at 2.61 Å and 1 Na at 2.76 Å"}, "shortest_distances_of_other_pairs_Å": {"Cu–Np": 3.73}, "lowest_mixture_of_other_formulas": [{"formula": "Cu2NpCl6", "space_group": "P2_1/c", "share_of_atoms": 0.5, "formation_energy_eV_per_atom": -1.501, "structure_is_from": "Alexandria"}, {"formula": "Na2NpCl6", "space_group": "P4_2/mnm", "share_of_atoms": 0.5, "formation_energy_eV_per_atom": -2.116, "structure_is_from": "Alexandria"}], "energy_above_that_mixture_meV_per_atom": 16}, "notes_on_the_results": {"notes": ["The lowest orders that were compared lie within 1 meV per magnetic atom of each other, so in this method the crystal would order only below about 10 K, if at all, unless other pairs of spins couple more strongly.", "Through its 6 Cl, Na shares corners with 6 Cu and 6 Np. Through its 6 Cl, Cu shares edges with 3 Np, and corners with 6 Na. Through its 6 Cl, Np shares edges with 3 Cu, and corners with 6 Na.", "The magnetic order is undecided, since the lowest states are too close to rank with confidence.", "Occupations of the d shells' natural orbitals, out of 1 for each spin, with U = 3 eV on Cu: Cu, 0.99 × 5 in both spins.", "The band gap is direct, at Γ. Both edges of the gap belong to the majority spin. r²SCAN puts the filled 5f levels of neptunium too high and the empty ones too low, so the real gap may be much wider than r²SCAN's, as it was by 1.5 to 2 eV in our tests of three dioxides."]}, "run_times": {"relaxation_and_ground_state": ["The learned potential PET-OMat, first guess at the structure, which DFT may not use (18 atoms): 8 s on 4 vCPUs (Intel Xeon).", "r²SCAN+U+rVV10 single point, 5 runs (18 atoms): from 63 s (18 k-points, spin-polarised, light settings) to 2.6 min (32 k-points, spin-polarised) on 4 vCPUs (Intel Xeon), summing to 7.3 min.", "r²SCAN+U+rVV10 single point, 6 runs (spin-polarised): from 38 s (36 atoms, 9 k-points, light settings) to 82 s (18 atoms, 108 k-points) on 16 vCPUs (Intel Xeon), summing to 6.1 min.", "r²SCAN+U+rVV10 relaxation (18 atoms, 32 k-points, spin-polarised, 6 steps): 98 s on 16 vCPUs (Intel Xeon).", "r²SCAN+U+rVV10 single point with band energies, 3 runs (18 atoms, spin-polarised): from 38 s (18 k-points, bands at 14 k-points) to 80 s (108 k-points, bands at 31 k-points) on 16 vCPUs (Intel Xeon), summing to 2.7 min.", "r²SCAN+U+rVV10+SOC single point with band energies (18 atoms, 18 k-points, bands at 14 k-points): 4.7 min on 16 vCPUs (Intel Xeon).", "Together these used 4.5 vCPU-hours."]}}